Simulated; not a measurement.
{"material": "amorphous Si₁₁Te₅₇S₃₂", "nominal_atomic_percent": {"S": 32.0, "Si": 11.0, "Te": 57.0}, "how_its_cells_were_made": "A learned potential (a NEP) cooled 6 melts of about 100 atoms (starting temperature 1200 K) at 0.7 K/ps, under 0.3 GPa, and another, PET-MAD, annealed them. VASP, in r²SCAN+rVV10 without spin, then relaxed each glass's atoms and volume at 0 K. The melts were cooled under a load, which was chosen to bring six trial glasses near their measured densities. So fast a quench leaves more disorder than a real glass has, and the composition may really crystallise or unmix.", "caution": "Some of these results are doubtful; see the notes after them.", "cells": 6, "density": {"method": "The volume that VASP's r²SCAN+rVV10 gave after the learned potential's quench.", "known_error": "It was about 4% under the measured density in 32 chalcogenide glasses and films.", "g_per_cm3": 4.42}, "thermal_conductivity": {"method": "Calculated by the harmonic theory of Allen and Feldman, in r²SCAN+rVV10 without spin, by our plane-wave PAW DFT code. That relaxed each cell's atoms again at its volume, to 0.003 eV/Å, and found its force constants by perturbation theory, at 300 eV and Γ. They were interpolated to 4×4×4 wavevectors, with the long-ranged forces of the Born charges. Those forces are left out in cells 1, 2, 3, 5 and 6, where the filled and empty levels at that k-point, which may be a defect's, lie within 0.5 eV, and the levels there are smeared by 0.05 eV. A mode's diffusivity sums its couplings to the others by the heat flux, and we gave that sum's delta function a Gaussian's standard deviation of 0.38 to 0.39 meV, which is four spacings of the lower half of the modes. The modes have Bose–Einstein statistics, and the structure is frozen at every temperature. Anharmonicity, the long free paths of sound waves, any electrons' heat and a film's interfaces are left out.", "known_error": "It usually reads low, and it failed its check on changes. For about 35 chalcogenide glasses and films at room temperature, it gave a median of about 0.75 of the measured value, and 0.6 to 1.15 for eight in ten. Most bulk selenides read about 0.7, as did Ge₂Sb₂Te₅, the best-measured film, while one laboratory's films and two Te-rich glasses mostly read high. It followed the changes among bulk Ge–Ga–Se glasses, but among like tellurides it did worse than assuming none. Other temperatures are unchecked, and many such glasses soften or crystallise below 600 K.", "numerical_tests": "In tests on about ten chalcogenide cells, another k-point moved the value at 300 K by up to 4%, and the recommended 500 eV by about 1% at most. Leaving out the Born charges' forces lowered it by 2 to 6%. VASP's force constants, with our own sum, gave 7% more in one cell. Twice the atoms moved GeSe₂'s by −1 ± 3%.", "cautions": ["Some of these results are doubtful; see the notes after them."], "at_300_k_w_per_m_k": 0.144, "its_standard_error_over_the_cells": 0.005, "by_cell_at_300_k_w_per_m_k": {"1": 0.144, "2": 0.139, "3": 0.14, "4": 0.131, "5": 0.143, "6": 0.165}, "thermal_diffusivity_at_300_k_mm2_per_s": 0.122, "by_temperature_w_per_m_k": {"100 K": 0.13, "150 K": 0.137, "200 K": 0.141, "250 K": 0.142, "300 K": 0.144, "400 K": 0.145, "500 K": 0.145, "600 K": 0.146}, "notes_on_the_results": {"cautions": ["In cell 5, some interpolated modes away from Γ are imaginary, and are left out."]}}, "minimum_thermal_conductivity": {"method": "Cahill and Pohl's formula, for comparison, with the speeds of sound from Voigt's averages of VASP's r²SCAN+rVV10 elastic constants. For those a learned potential proposed how the ions follow a strain.", "known_error": "It reads high. For about 35 chalcogenides, the value at 300 K was a median 1.3 times the measured one, and 1.1 to 2.1 for eight in ten. Such cells' Young's moduli average about 14% under the measured ones, so the speeds are probably a little low.", "longitudinal_and_transverse_speeds_km_per_s": [2.29, 1.24], "at_300_k_w_per_m_k": 0.26, "at_high_temperature_w_per_m_k": 0.26}, "thermodynamics": {"method": "Our harmonic sums over the same r²SCAN+rVV10 modes of our DFT code, at constant volume.", "known_error": "They weren't checked against measurements. They leave out anharmonicity, expansion, the glass transition and the configurational entropy.", "heat_capacity_j_per_g_k": {"100 K": 0.196, "150 K": 0.228, "200 K": 0.247, "250 K": 0.258, "300 K": 0.266, "400 K": 0.275, "500 K": 0.28, "600 K": 0.283}, "vibrational_entropy_at_300_k_j_per_k_and_mole_of_atoms": 41.5, "zero_point_energy_mev_per_atom": 31.3}, "vibrations": {"method": "Our sums over the same harmonic r²SCAN+rVV10 modes and Allen–Feldman diffusivities of our DFT code, with the cells pooled. A participation ratio is 1 where all atoms share a mode's energy equally.", "known_error": "They weren't checked against measurements. In four cells of various glasses, VASP's wavenumbers agreed within about 5 cm⁻¹ (root mean square). So small a cell describes the lowest band poorly, and overstates a localised mode's participation ratio.", "columns": ["per cent of the modes", "their mean diffusivity in mm²/s", "per cent of the conductivity at 300 K", "their mean participation ratio at Γ", "per cent of the infrared intensity at Γ, by the Born charges of cell 4"], "by_wavenumber_per_cm": {"0 to 50": [19.5, 0.274, 47.5, 0.37, 3.8], "50 to 100": [25.5, 0.147, 33.2, 0.34, 9.4], "100 to 150": [16.4, 0.074, 10.5, 0.22, 10.1], "150 to 200": [13.6, 0.046, 5.3, 0.16, 4.4], "200 to 250": [4.3, 0.043, 1.5, 0.14, 6.9], "250 to 300": [2.9, 0.022, 0.5, 0.07, 4.7], "300 to 350": [2.5, 0.004, 0.1, 0.05, 2.2], "350 to 400": [2.6, 0.017, 0.3, 0.11, 2.8], "400 to 450": [4.2, 0.009, 0.2, 0.09, 3.9], "450 to 500": [1.4, 0.035, 0.3, 0.07, 23.7], "500 to 550": [2.3, 0.028, 0.3, 0.09, 17.3], "550 to 600": [3.9, 0.016, 0.3, 0.1, 10.4], "600 to 650": [0.9, 0.006, 0.0, 0.06, 0.4]}}, "notes_on_the_results": {"caution": ["Some or all of this glass's cells have partly unmixed, into domains about as wide as a cell. So the values can depend on the cell's size, and needn't be a uniform glass's. "]}, "run_times": ["r²SCAN+rVV10 relaxation, perturbation theory and Allen–Feldman sums in our DFT code, 5 runs (100 atoms): 697 to 902 s each on 16 vCPUs (AMD EPYC).", "r²SCAN+rVV10 relaxation, perturbation theory with a field and Allen–Feldman sums in our DFT code (100 atoms): 988 s on 16 vCPUs (AMD EPYC)."]}